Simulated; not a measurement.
{"formula": "Mg4Pd3Pt", "space_group": "R-3m", "property": "relaxed structure and formation energy", "method": {"name": "r²SCAN", "program": "our DFT code", "known_error": "On alloys and other crystals with few anions or none in our tests, it missed measured formation enthalpies by 0.05 eV per atom and volumes by 1.5% on average. Its competing phases and elements may have used any of our builds. Put on one zero, their energies agreed within 0.13 meV per atom in nine of ten, but about one magnetic run in fifty ended in another state."}, "notes": ["A learned potential took the relaxation's first steps, and DFT finished it. No distortion of lower symmetry was looked for, except any that an order of spins or orbitals brings, so the crystal may be unstable against one.", "The values with spin–orbit coupling rest on a further run, with no atom moved. All the others leave it out. In our tests on six compounds, our DFT code and VASP differed by 0.01 eV per atom on average in the coupling's effect on the formation energy.", "The hull is built from a list of measured and predicted phases of these elements, in the same method. Most of those were relaxed by a learned potential and then loosely by DFT, which in a few left the potential's cell as it was.", "In our tests the cohesive energies of 22 transition metals missed by 0.4 eV per atom on average, and a compound carries its elements' errors in proportion.", "The states at the Fermi level are averaged over about 0.1 eV.", "A label such as Mg1 counts that element's sites, in the structure's order.", "The formation energy is relative to hcp Mg, fcc Pd (ferromagnetic in r²SCAN, unlike the real metal; the moments lower that metal by about 10 meV per Pd atom) and fcc Pt.", "Our list of phases has no other structure of this formula, so none was compared."], "caution": "Some of these results are doubtful; see the notes after them.", "values": {"formation_energy_eV_per_atom": -0.772, "energy_above_hull_meV_per_atom": 1, "cohesive_energy_eV_per_atom": 3.88, "band_gap_eV": 0.0, "states_at_fermi_level_per_eV_per_atom": 0.36, "unenhanced_sommerfeld_coefficient_mJ_per_K2_per_mol_of_atoms": 0.85, "density_g_per_cm3": 8.13, "volume_Å3_per_atom": 15.61, "magnetic_order": "none", "formation_energy_with_spin_orbit_eV_per_atom": -0.759, "band_gap_with_spin_orbit_eV": 0.0, "states_at_fermi_level_with_spin_orbit_per_eV_per_atom": 0.36, "dimensions_of_bonding": 3, "is_polar": false, "nearest_neighbours_Å": {"Mg–Pd": 2.72, "Mg–Pt": 2.72}, "neighbours": {"Mg1": "3 Pt at 2.72 Å, 5 Pd (1 at 2.73 and 4 at 2.74 Å) and 6 Mg (3 at 3.13 and 3 at 3.15 Å)", "Mg2": "1 Pt at 2.72 Å, 7 Pd (3 at 2.72 and 4 at 2.73 Å) and 6 Mg (3 at 3.15 and 3 at 3.16 Å)", "Pd1": "8 Mg (6 at 2.73 and 2 at 2.74 Å) and 6 Pd at 3.14 Å", "Pd2": "8 Mg (3 at 2.72, 2 at 2.73 and 3 at 2.74 Å), 3 Pd at 3.14 Å and 3 Pt at 3.16 Å", "Pt": "8 Mg at 2.72 Å and 6 Pd at 3.16 Å"}, "lowest_mixture_of_other_formulas": [{"formula": "MgPd", "space_group": "Pm-3m", "share_of_atoms": 0.5, "formation_energy_eV_per_atom": -0.717, "structure_is_from": "the Materials Project"}, {"formula": "Mg2PdPt", "space_group": "I4/mmm", "share_of_atoms": 0.5, "formation_energy_eV_per_atom": -0.829, "structure_is_from": "OQMD"}], "energy_above_that_mixture_meV_per_atom": 1}, "structure": {"cell": {"a": 4.453, "c": 21.822}, "sites": [["Mg", "6c", 0, 0, 0.1256], ["Mg", "6c", 0, 0, 0.3756], ["Pd", "3a", 0, 0, 0], ["Pd", "6c", 0, 0, 0.2505], ["Pt", "3b", 0, 0, 0.5]], "relaxed_in": "r²SCAN", "before_relaxation": {"source": "a calculated one from the Alexandria database", "space_group": "R-3m", "cell": {"a": 4.493, "c": 22.031}, "sites": [["Mg", "6c", 0, 0, 0.1254], ["Mg", "6c", 0, 0, 0.3756], ["Pd", "3a", 0, 0, 0], ["Pd", "6c", 0, 0, 0.2505], ["Pt", "3b", 0, 0, 0.5]]}}, "notes_on_the_results": {"notes": ["In a separate calculation of its elastic constants at 0 K, a strain lowered the structure's energy, so it came out mechanically unstable. These values are for it undistorted.", "The relaxed crystal is itself among the listed phases, one from Alexandria.", "No lower state came from starting with parallel or opposed spins."]}, "run_times": {"relaxation_and_ground_state": ["The learned potential PET-MAD, first guess at the structure, which DFT may not use (8 atoms): 10 s on 4 vCPUs (Intel Xeon).", "Our DFT code, r²SCAN single point, 10 runs: from 8 s (8 atoms, 256 k-points, light settings) to 22 s (16 atoms, 128 k-points, spin-polarised, light settings) on 4 vCPUs (AMD EPYC), summing to 2.4 min.", "Our DFT code, r²SCAN single point (16 atoms, 128 k-points, spin-polarised, light settings): 11 s on 16 vCPUs (AMD EPYC).", "Our DFT code, r²SCAN relaxation (8 atoms, 338 k-points, 5 steps): 15 s on 4 vCPUs (AMD EPYC).", "Our DFT code, r²SCAN relaxation (8 atoms, 864 k-points, 4 steps): 9 s on 16 vCPUs (AMD EPYC).", "Our DFT code, r²SCAN single point with band energies (8 atoms, 392 k-points, bands at 180 k-points): 24 s on 4 vCPUs (AMD EPYC).", "Our DFT code, r²SCAN single point with density of states (8 atoms, 196 k-points, 1,568-point k-mesh for the density of states): 15 s on 4 vCPUs (AMD EPYC).", "Our DFT code, r²SCAN+SOC single point with density of states (8 atoms, 196 k-points, 1,568-point k-mesh for the density of states): 22 s on 16 vCPUs (AMD EPYC).", "Together these used 25 vCPU-minutes."]}}